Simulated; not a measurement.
{"formula": "Ca2Au3In6", "space_group": "P-62m", "property": "electric field gradients and quadrupole couplings", "method": {"name": "r²SCAN", "program": "dft", "known_error": "These runs use's own PAW data, which differ from the ground state's."}, "notes": ["The gradients are for atoms at rest. Vzz is the tensor's principal value of largest size. A coupling is the size of eQVzz/h, for the isotope's tabulated quadrupole moment Q (Stone, IAEA, INDC(NDS)-0833, 2021). A site's number counts its element's sites in the structure's order.", "Spin–orbit coupling is left out, which can move the gradients at and beside Au and In. In our tests it moved some heavy elements' by next to nothing, and Bi's in Bi₂Se₃ by over half.", "At Ca, In1 and In2, a coarser mesh of k-points may change the gradient by up to a quarter, or by 0.04 × 10²¹ V/m² where it is small."], "caution": "Some of these results are doubtful; see the notes after them.", "structure": {"cell": {"a": 8.375, "c": 4.526}, "sites": [["Ca", "2c", "1/3", "2/3", 0], ["Au", "3g", 0.3809, 0, 0.5], ["In", "3f", 0.2037, 0, 0], ["In", "3g", 0.6979, 0, 0.5]], "relaxed_in": "r²SCAN", "starting_structure": "a guess, made by putting other elements into a known structure and scaling its cell"}, "values": {"sites": {"Ca": {"Vzz_1e21_V_per_m2": -0.28, "asymmetry": 0.0, "isotope": "43Ca", "quadrupole_coupling_size_MHz": 0.28, "highest_NQR_line_MHz": 0.06}, "Au": {"Vzz_1e21_V_per_m2": 10.7, "asymmetry": 0.96, "Vzz_axis": "at right angles to c", "isotope": "197Au", "quadrupole_coupling_size_MHz": 142, "highest_NQR_line_MHz": 81.0}, "In1": {"Vzz_1e21_V_per_m2": 5.06, "asymmetry": 0.19, "isotope": "115In", "quadrupole_coupling_size_MHz": 94.4, "highest_NQR_line_MHz": 15.7}, "In2": {"Vzz_1e21_V_per_m2": 12.4, "asymmetry": 0.26, "isotope": "115In", "quadrupole_coupling_size_MHz": 231, "highest_NQR_line_MHz": 38.2}}}, "ground_state": {"method": "r²SCAN", "program": "dft", "energy_above_hull_meV_per_atom": 55, "magnetic_order": "none"}, "notes_on_the_results": {"notes": ["At Au, a coarser mesh of k-points changes the gradient by 7%.", "By Löwdin's projections in the DFT code, Au's d orbitals hold 9.64 electrons, and dxy + dx²−y² − (dxz + dyz)/2 − dz² is −0.04, with z along the axis of Vzz. These counts move charge from anions to cations, so they compare only between sites with like neighbours, and to about 0.03 electron. A positive imbalance makes Vzz more positive, but uneven p orbitals, which aren't counted, often outweigh it.", "The gradient at Au is less sure than the known error says. Those of linear gold(I) were 11 to 38% too small, and those of square-planar gold(III) up to 1.9 mm/s off, most of all where the measured one is near zero.", "Where the asymmetry is near 1, Vzz's sign and axis say little."]}, "run_times": {"this_property": ["r²SCAN single point with electric field gradients (11 atoms, 896 k-points): 81 s on 4 vCPUs (Intel Xeon).", "r²SCAN single point with electric field gradients on a coarser k-mesh as a check (11 atoms, 396 k-points): 53 s on 4 vCPUs (Intel Xeon).", "r²SCAN single point (11 atoms, 396 k-points): 44 s on 4 vCPUs (AMD EPYC).", "Together these used 12 vCPU-minutes."]}}